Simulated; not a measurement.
{"formula": "Pb2NbO2(SeO3)2Cl", "space_group": "P2_1", "property": "point defect", "of": {"defect": "Tl on Pb's site", "site": ["Pb", "2a", 0.1837, 0, 0.202]}, "method": {"name": "HSE06 supercell at one k-point, with the atoms held where r²SCAN left them after a search in PBEsol, and corrected for its size", "program": "VASP 6.6.1, with our DFT code for the band gap and the permittivities, and pydefect 0.10.1 for the correction"}, "notes": ["VASP then ran HSE06 on three of the defect's structures and on the perfect cell, with the atoms held. Those are the states that were stable in r²SCAN or might become so, and the hybrid hasn't tested any other charge. The valence-band top is the perfect cell's highest level, moved by r²SCAN's step from its k-point to the true top, and the gap of 3.6 eV is HSE06's by our DFT code. These values leave out spin–orbit coupling, which hardly changes the ground state's gap.", "Spin–orbit coupling is left out, and could move a level in the 6p shell of Tl by half an eV or more, though hardly one in its 6s shell.", "Only the nearest neighbours are listed, so longer bonds may be left out.", "In such a compound of Nb and Pb, HSE06's gap may be too wide as well as too narrow, and the levels' depths err with it.", "The remaining notes are on the crystal's structure and ground state.", "The gap in r²SCAN is typically 20 to 30% too narrow, by our tests."], "structure": {"cell": {"a": 8.656, "b": 5.429, "c": 10.803, "beta": 112.31}, "sites": [["Pb", "2a", 0.1837, 0, 0.202], ["Pb", "2a", 0.3122, 0.4523, 0.5213], ["Nb", "2a", 0.342, 0.4465, 0.9302], ["Se", "2a", 0.1142, 0.9479, 0.7932], ["Se", "2a", 0.483, 0.4443, 0.2715], ["Cl", "2a", 0.1421, 0.9306, 0.4523], ["O", "2a", 0.0918, 0.3998, 0.2654], ["O", "2a", 0.1262, 0.2184, 0.8807], ["O", "2a", 0.1759, 0.7344, 0.923], ["O", "2a", 0.3185, 0.3815, 0.1267], ["O", "2a", 0.3289, 0.505, 0.7648], ["O", "2a", 0.421, 0.6967, 0.3339], ["O", "2a", 0.4383, 0.2198, 0.3672], ["O", "2a", 0.4695, 0.1415, 0.9637]], "relaxed_in": "r²SCAN", "starting_structure": "a measured one from the Crystallography Open Database"}, "values": {"host_band_gap_eV": 3.59, "stable_charges": [1, -1], "transition_levels": [{"charges": "+1/-1", "above_valence_band_eV": 1.02, "below_conduction_band_eV": 2.57}]}, "ground_state": {"method": "r²SCAN", "program": "our DFT code", "energy_above_hull_meV_per_atom": 0, "magnetic_order": "none"}, "notes_on_the_results": {"notes": ["Charges from +1 to −1 were calculated, in a supercell of 56 atoms whose images lie 10.2 Å apart. There, at one mean-value k-point, away from Γ, VASP relaxed ten defect structures with PBEsol, and then, with r²SCAN, the best at each charge that the defect held. A relaxation stops, often at its first step in the second functional, once it is predicted to gain under 4 meV more in the first or 8 meV in the second, and that gain is counted. One that runs out of steps may have up to 50 meV left. The size correction (after Kumagai and Oba) uses a static permittivity of 13 to 29 by axis. Of two sites it is on the one that is lowest at a charge of −1, by 0.19 eV in PBEsol. Its other charges were started only there, and on another site its levels may differ.", "As the Fermi level rises through the gap, the defect's charge goes from +1 to −1. (+1/−1) lies 1.02 eV above the valence-band top and 2.57 eV below the conduction-band bottom. It takes more than one electron at once (negative U), and there the charge 0 lies 0.14 eV higher.", "Counting from the valence-band top, the study from r²SCAN's energies, in the same gap, has (+1/−1) at 1.05 eV.", "At a charge of −1, it has 8 O at 2.77 to 3.35 Å and 1 Cl at 3.39 Å, where Pb had 7 O at 2.50 to 3.52 Å and 1 Cl at 2.89 Å, and lies 0.4 Å off the site. At a charge of +1, it has 5 O at 2.21 to 2.77 Å and 1 Cl at 2.63 Å, where Pb had 5 O at 2.50 to 2.92 Å and 1 Cl at 2.89 Å, and lies 0.4 Å off the site."], "on_the_method": {"known_error": "Only two deep acceptors' levels were checked, which were 0.06 and 0.13 eV deeper than measured."}}, "run_times": {"this_property": ["Our DFT code, r²SCAN single point (28 atoms, 24 k-points): 23 s on 4 vCPUs (AMD EPYC).", "Our DFT code, r²SCAN single point (28 atoms, 96 k-points): 22 s on 16 vCPUs (AMD EPYC).", "Our DFT code, HSE06 single point with band energies (28 atoms, 30 k-points, bands at 2 k-points): 3.6 min on 32 vCPUs (Intel Xeon).", "Our DFT code, r²SCAN single point with band energies (28 atoms, 50 k-points, bands at 4 k-points): 15 s on 16 vCPUs (AMD EPYC).", "Our DFT code, r²SCAN DFPT Γ-point phonons, permittivity and Born charges with their ground state (28 atoms, 36 k-points, further k-points of its own for the field's response): 2.9 min on 16 vCPUs (AMD EPYC).", "pydefect, finite-size charge corrections, 11 runs: 2 to 3 s each on 4 vCPUs (AMD EPYC), summing to 25 s.", "Its runs, timed or not, include those on the perfect crystal, and the semilocal search for the defect's structures."]}}